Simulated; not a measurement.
{"material": "amorphous SiO₂/largely crystalline HfO₂ with an oxide layer of 50% Dy and 50% Sr", "family": "dipole layers between amorphous silica and largely crystalline hafnia", "design": {"dopant": "Dy", "codopant": "Sr", "share": 50}, "added_cations_1e14_per_cm2": {"Dy": 3.63, "Sr": 3.63}, "method": "Learned potentials made this structure. NEP89 quenched the two films, and PET-MAD relaxed them, and then, with every mass set to 25 u, melted the middle of the stack at 5000 K, held it at 3200 K for 4.5 ps, cooled it to 1400 K in 9 ps and then to 100 K, and relaxed it. r²SCAN in our DFT code at 500 eV (PAW, Γ point, dipole correction) then relaxed it for up to 12 steps, towards 0.12 eV/Å. Atoms tagged 0 stayed where the potentials put them, and those tagged 2 moved as one body. The undoped stacks' and crystalline oxides' values were calculated beforehand in our DFT code, with the same PAW files. A threshold shift is the vacuum step of a blank, which is the same stack with a layer of HfO₂, less this stack's. The learned potential is poor for open 4f shells, so it melted Y in place of Dy, and only the DFT relaxation tells the two apart. There Dy is trivalent, with its 4f electrons held in the core, so their levels are left out of the gap.", "check_against_measurements": "This method missed its check: for six elements, differences between mean shifts were 0.32 V off, where 0.25 was allowed and predicting no change gives 0.44. That supports a large change's direction, and not its size. The other quantities are unchecked. Measured with Dy alone, in other stacks: about −0.25 V from a 1 nm cap, of which an unknown share reached the interface (Van Elshocht et al., Journal of Vacuum Science and Technology B 27, 209, 2009). Measured with Sr alone, in other stacks: the most negative of five caps of unknown dose (Kirsch et al., Applied Physics Letters, 2008), whose shifts were 0.25 to 0.6 V in size (Sivasubramani et al., VLSI Symposium 2007).", "limits": "There is no silicon channel, gate metal or fixed charge, and the layer was put at the interface by hand. The potentials have no explicit long-range electrostatics. PET-MAD's energies favour large dipoles more than r²SCAN's do, so it probably exaggerates differences between layers. The slab's free faces can set its gap. The melt's height is fixed by an assumed volume for each oxide, which the added thickness mostly repeats.", "note": "This is one small glass. Its step scatters from glass to glass by 0.6 to 1.2 V, depending on the layer, so only the mean of many is a prediction. A state's shares are as our DFT code divides it among the atoms, and another division would give other shares.", "caution": "Some of these results are doubtful; see the notes after them.", "zero_of_the_shifts": "The blank only adds HfO₂ to HfO₂, which should shift nothing, yet its vacuum step lies 0.26 ± 0.05 V from that of the stack with no layer, for an unknown cause. So the zero of these shifts is unsure by about that much, and those from the blank were mostly more negative than the measured ones.", "threshold_shift_of_all_cells_V": {"mean": -0.905, "standard_error": 0.085, "cells": 127, "mean_from_the_stack_with_no_layer": -0.65}, "r2SCAN": {"vacuum_step_hafnia_less_silica_eV": -2.369, "slab_gap_eV": 3.305, "highest_filled_state_shares": {"Si": 0.03, "O": 0.95, "Hf": 0.0, "Sr": 0.02, "Dy": 0.0}, "lowest_empty_state_shares": {"Si": 0.0, "O": 0.4, "Hf": 0.6, "Sr": 0.0, "Dy": 0.0}, "threshold_shift_V": 0.675, "largest_force_left_eV_per_angstrom": 0.111, "dopants": {"Dy": {"effective_coordination_number": 5.05, "oxygen_bond_angstrom": 2.247, "share_of_its_oxygens_on_Si": 0.53, "share_of_its_oxygens_on_Hf": 0.53}, "Sr": {"effective_coordination_number": 4.81, "oxygen_bond_angstrom": 2.54, "share_of_its_oxygens_on_Si": 0.67, "share_of_its_oxygens_on_Hf": 0.33}}, "Si_O_Si_bridges": 42, "oxygens_on_one_Si": 13, "O_O_bonds": 0}, "structure_from_the_learned_potentials": {"cell_angstrom": [10.5, 10.5, 29.0], "elements": "Si O O O O O Si O O O O O Si Si O Si O O O Si O O O Si O Si Si Si O O Si Si O Si Si Si O O O Si Si O Si O O Si O O O O O Si O Si O O O O Si O Si O Si O O O O O O O O O O O O O O O Hf Hf O O O O O Hf Hf Hf Hf O O O O O O O Hf O Hf Hf O Hf O Hf Hf O O O O O Hf O O O O O O Hf O O O Hf O O Hf Hf O Hf O O Hf O Hf Hf O Hf O O O O O O Hf Hf Sr Sr O O O O O Dy Dy Dy Sr O O O Sr Dy O O", "tags": "110111110011111110000100100001110110001000001000001010101010001011100111111222121221212111212211212222212221112112122112121111122212212211122211111111111111111111", "positions_angstrom": [[10.204, 0.882, 11.536], [5.032, 3.732, 11.785], [5.498, 1.942, 7.706], [5.334, 8.391, 12.026], [9.746, 1.973, 12.674], [3.513, 7.814, 10.096], [2.692, 6.465, 9.553], [3.797, 0.83, 12.479], [8.62, 5.064, 6.606], [3.021, 6.167, 7.912], [9.603, 9.943, 11.404], [7.571, 3.557, 10.946], [4.889, 8.549, 10.43], [6.42, 2.915, 11.88], [3.965, 5.389, 10.078], [6.161, 3.257, 14.996], [6.43, 5.852, 11.123], [2.45, 4.68, 5.703], [6.457, 4.384, 7.935], [3.416, 8.642, 6.167], [3.221, 0.674, 7.346], [8.235, 5.715, 9.214], [1.993, 8.897, 6.963], [6.089, 3.212, 6.883], [7.529, 3.83, 15.697], [8.752, 9.887, 7.228], [2.376, 6.126, 6.397], [6.188, 8.374, 7.718], [5.011, 3.895, 5.88], [3.822, 1.874, 9.863], [4.898, 5.288, 11.346], [4.541, 0.973, 11.033], [9.232, 0.253, 5.928], [7.88, 5.176, 10.744], [2.242, 1.197, 12.931], [0.744, 7.982, 7.489], [3.233, 3.182, 7.698], [9.786, 8.64, 7.4], [1.13, 7.64, 9.0], [7.53, 5.58, 7.722], [8.826, 3.444, 6.507], [0.48, 1.343, 7.546], [0.002, 1.269, 5.986], [3.533, 9.895, 5.136], [1.572, 5.89, 10.588], [3.462, 3.5, 6.099], [7.404, 2.807, 6.036], [4.726, 8.61, 7.1], [8.807, 0.345, 8.547], [3.287, 2.171, 5.192], [4.836, 4.181, 15.076], [3.953, 1.818, 8.247], [8.916, 7.106, 15.17], [2.821, 0.724, 5.739], [6.384, 7.059, 14.227], [9.991, 2.781, 5.579], [6.062, 1.429, 11.391], [9.069, 2.975, 8.049], [5.049, 7.441, 13.312], [6.768, 6.92, 7.3], [9.789, 1.638, 8.606], [0.836, 6.633, 6.559], [7.407, 7.326, 15.513], [7.237, 9.408, 7.054], [4.602, 10.104, 10.243], [10.193, 1.877, 10.14], [1.351, 0.798, 11.658], [3.229, 7.18, 5.486], [1.272, 0.677, 5.225], [9.15, 5.506, 11.656], [6.83, 2.988, 13.477], [6.092, 8.304, 9.349], [1.274, 7.081, 18.211], [9.424, 1.863, 20.103], [8.854, 5.371, 20.132], [10.064, 5.41, 23.814], [2.007, 5.416, 23.854], [7.575, 3.668, 22.046], [2.801, 1.95, 18.352], [0.859, 0.16, 23.434], [6.568, 3.593, 18.151], [10.101, 3.659, 21.857], [2.008, 8.909, 23.854], [9.573, 10.076, 17.828], [4.808, 5.422, 23.795], [10.235, 0.008, 19.728], [3.439, 8.914, 22.319], [10.155, 3.739, 19.714], [2.391, 5.286, 18.588], [4.014, 0.174, 18.118], [4.81, 1.921, 23.797], [1.378, 0.5, 18.596], [10.101, 7.162, 21.858], [4.85, 7.166, 21.837], [0.87, 5.429, 19.992], [8.838, 7.147, 18.205], [8.692, 5.417, 22.342], [1.95, 9.193, 16.563], [8.691, 1.918, 22.341], [0.859, 7.162, 23.436], [7.577, 7.169, 22.046], [6.1, 0.17, 23.429], [4.808, 8.919, 23.793], [2.411, 8.894, 18.47], [0.86, 3.661, 23.436], [2.321, 0.162, 22.036], [4.848, 3.665, 21.841], [3.679, 5.504, 20.174], [6.73, 6.284, 16.685], [3.74, 8.92, 20.175], [6.101, 3.668, 23.429], [9.066, 3.793, 18.014], [6.207, 1.943, 20.141], [7.248, 5.419, 23.858], [3.697, 1.896, 20.186], [2.323, 3.665, 22.039], [10.064, 8.918, 23.813], [7.845, 9.092, 18.094], [3.883, 3.731, 18.245], [2.01, 1.911, 23.853], [4.391, 6.076, 12.708], [6.101, 7.169, 23.426], [6.213, 5.619, 19.586], [3.918, 7.259, 18.06], [4.994, 7.245, 19.777], [7.726, 5.316, 18.252], [9.293, 1.743, 15.973], [3.44, 1.914, 22.322], [7.251, 1.921, 23.864], [7.573, 0.171, 22.047], [5.257, 3.634, 19.738], [7.248, 8.921, 23.859], [3.439, 5.417, 22.321], [5.331, 0.246, 19.687], [2.32, 7.164, 22.034], [8.691, 8.92, 22.34], [6.253, 8.8, 19.41], [1.358, 3.41, 18.644], [0.478, 4.462, 14.727], [4.848, 0.168, 21.84], [10.068, 1.911, 23.81], [10.099, 0.158, 21.854], [10.274, 7.154, 19.706], [7.661, 2.16, 17.155], [4.072, 10.332, 15.48], [0.738, 3.93, 11.409], [2.23, 2.805, 13.132], [8.899, 8.958, 20.15], [2.615, 5.428, 16.49], [7.069, 8.754, 16.262], [4.092, 7.941, 14.536], [0.659, 0.457, 16.218], [2.461, 3.671, 15.095], [4.571, 6.275, 16.04], [0.624, 6.816, 15.752], [6.989, 0.476, 18.151], [0.967, 8.851, 19.933], [2.385, 1.901, 16.372], [10.189, 7.666, 10.853], [9.253, 3.268, 14.337], [6.038, 1.836, 15.806], [1.861, 0.382, 14.272]]}, "structure_after_r2SCAN": {"cell_angstrom": [10.5, 10.5, 29.0], "elements": "Si O O O O O Si O O O O O Si Si O Si O O O Si O O O Si O Si Si Si O O Si Si O Si Si Si O O O Si Si O Si O O Si O O O O O Si O Si O O O O Si O Si O Si O O O O O O O O O O O O O O O Hf Hf O O O O O Hf Hf Hf Hf O O O O O O O Hf O Hf Hf O Hf O Hf Hf O O O O O Hf O O O O O O Hf O O O Hf O O Hf Hf O Hf O O Hf O Hf Hf O Hf O O O O O O Hf Hf Sr Sr O O O O O Dy Dy Dy Sr O O O Sr Dy O O", "tags": "110111110011111110000100100001110110001000001000001010101010001011100111111222121221212111212211212222212221112112122112121111122212212211122211111111111111111111", "positions_angstrom": [[10.36, 0.956, 11.522], [5.148, 3.822, 11.601], [5.498, 1.942, 7.706], [5.42, 8.544, 11.849], [10.084, 2.153, 12.601], [3.479, 8.037, 9.986], [2.763, 6.601, 9.523], [3.969, 0.705, 12.324], [8.62, 5.064, 6.606], [3.021, 6.167, 7.912], [9.761, 10.004, 11.564], [7.648, 3.552, 10.637], [4.913, 8.66, 10.288], [6.538, 2.991, 11.65], [4.198, 5.684, 10.006], [6.473, 3.432, 14.701], [6.672, 5.88, 11.156], [2.45, 4.68, 5.703], [6.457, 4.384, 7.935], [3.416, 8.642, 6.167], [3.221, 0.674, 7.346], [8.337, 5.754, 9.16], [1.993, 8.897, 6.963], [6.089, 3.212, 6.883], [7.816, 4.077, 15.364], [8.752, 9.887, 7.228], [2.376, 6.126, 6.397], [6.188, 8.374, 7.718], [5.011, 3.895, 5.88], [3.837, 1.948, 9.864], [5.1, 5.411, 11.262], [4.682, 0.999, 10.892], [9.232, 0.253, 5.928], [8.054, 5.141, 10.653], [2.424, 1.204, 12.669], [0.744, 7.982, 7.489], [3.233, 3.182, 7.698], [9.786, 8.64, 7.4], [1.129, 7.622, 9.0], [7.53, 5.58, 7.722], [8.826, 3.444, 6.507], [0.48, 1.343, 7.546], [0.002, 1.269, 5.986], [3.533, 9.895, 5.136], [1.774, 5.984, 10.657], [3.462, 3.5, 6.099], [7.404, 2.807, 6.036], [4.726, 8.61, 7.1], [8.807, 0.345, 8.547], [3.287, 2.171, 5.192], [5.141, 4.334, 14.77], [3.953, 1.818, 8.247], [9.207, 6.743, 14.71], [2.821, 0.724, 5.739], [6.684, 7.214, 13.921], [9.991, 2.781, 5.579], [6.177, 1.482, 11.259], [9.069, 2.975, 8.049], [5.284, 7.587, 13.128], [6.768, 6.92, 7.3], [9.789, 1.638, 8.606], [0.836, 6.633, 6.559], [7.822, 7.365, 15.124], [7.237, 9.408, 7.054], [4.776, 10.218, 9.973], [10.207, 1.887, 10.113], [1.521, 0.85, 11.396], [3.229, 7.18, 5.486], [1.272, 0.677, 5.225], [9.324, 5.307, 11.62], [7.073, 3.142, 13.182], [6.146, 8.263, 9.328], [1.692, 7.31, 17.825], [9.811, 2.114, 19.671], [9.281, 5.619, 19.72], [10.504, 5.648, 23.377], [2.447, 5.654, 23.416], [8.015, 3.906, 21.608], [3.242, 2.187, 17.889], [1.299, 0.399, 22.997], [7.07, 3.803, 17.833], [10.542, 3.898, 21.42], [2.448, 9.148, 23.416], [9.958, 10.375, 17.414], [5.249, 5.66, 23.358], [10.649, 0.269, 19.299], [3.88, 9.153, 21.882], [10.586, 3.976, 19.275], [2.795, 5.504, 18.198], [4.402, 0.383, 17.67], [5.25, 2.16, 23.36], [1.774, 0.808, 18.208], [10.541, 7.4, 21.42], [5.29, 7.405, 21.4], [1.287, 5.661, 19.588], [9.313, 7.368, 17.75], [9.132, 5.656, 21.904], [2.267, 9.455, 16.22], [9.132, 2.156, 21.904], [1.3, 7.401, 22.999], [8.017, 7.408, 21.609], [6.54, 0.408, 22.992], [5.249, 9.158, 23.356], [2.82, 9.126, 18.058], [1.301, 3.9, 22.999], [2.761, 0.4, 21.598], [5.289, 3.903, 21.404], [4.1, 5.727, 19.762], [7.053, 6.546, 16.394], [4.189, 9.162, 19.751], [6.542, 3.907, 22.991], [9.556, 4.115, 17.567], [6.611, 2.128, 19.707], [7.689, 5.658, 23.421], [4.118, 2.144, 19.736], [2.764, 3.903, 21.602], [10.504, 9.156, 23.376], [8.289, 9.292, 17.658], [4.336, 3.981, 17.795], [2.451, 2.15, 23.416], [4.588, 6.192, 12.635], [6.542, 7.408, 22.989], [6.633, 5.843, 19.2], [4.298, 7.451, 17.663], [5.416, 7.453, 19.347], [8.158, 5.552, 17.874], [9.664, 2.119, 15.587], [3.881, 2.153, 21.884], [7.692, 2.159, 23.426], [8.013, 0.41, 21.61], [5.681, 3.84, 19.319], [7.689, 9.159, 23.422], [3.88, 5.655, 21.884], [5.751, 0.437, 19.221], [2.761, 7.403, 21.597], [9.131, 9.159, 21.903], [6.675, 8.975, 18.928], [1.804, 3.624, 18.264], [0.91, 4.764, 14.224], [5.288, 0.406, 21.403], [10.509, 2.15, 23.373], [10.54, 0.396, 21.417], [10.705, 7.394, 19.279], [8.065, 2.366, 16.756], [4.3, 10.535, 15.06], [1.124, 3.825, 11.072], [2.559, 2.8, 12.819], [9.319, 9.19, 19.705], [2.917, 5.619, 16.121], [7.841, 8.876, 15.742], [4.396, 8.111, 14.38], [0.94, 0.775, 15.858], [2.819, 3.907, 14.646], [4.915, 6.399, 15.734], [0.972, 7.03, 15.404], [7.379, 0.642, 17.718], [1.38, 9.11, 19.507], [2.759, 2.135, 15.917], [10.345, 7.672, 10.971], [9.534, 3.826, 13.898], [6.387, 2.022, 15.514], [1.996, 0.398, 13.977]]}, "notes_on_the_results": {"known_limit": "Where our DFT code holds a lanthanide's 4f shell in the core, it uses pslibrary's PAW files with an added f projector. That projector was set by agreement with VASP, so a repeat in VASP isn't wholly independent. "}, "run_times": ["melt and quench of 2 cells with the learned potential PET-MAD, 64 runs (162 atoms): 2,756 to 5,917 s each on 4 vCPUs (AMD EPYC, Intel Xeon).", "r²SCAN relaxation in our DFT code, 128 runs (162 atoms): 117 to 657 s each on 16 vCPUs (AMD EPYC, Intel Xeon).", "HSE06 single point in our DFT code, 3 runs (162 atoms): 577 to 1,061 s each on 16 vCPUs (AMD EPYC, Intel Xeon)."]}